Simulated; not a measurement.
{"step": "NH3* + O* → NH2* + OH*", "face": "γ-TiAl(110)", "about": "Part of a network of reactions for the thermal atomic layer deposition of TiAl on itself. The slab was cut from the crystal at rev-vdW-DF2's lattice (a = 2.808, c = 4.064 Å), and is 8.4 Å thick, with its lowest 57% of atoms held and Al outermost. Its indices are those of the usual four-atom cell, whose a is √2 times that one. In rev-vdW-DF2 it had the lowest surface energy, by only 1 to 3%, of 8 endings of 5 low-index faces that aren't polar, each in its smallest cell, at chemical potentials midway between those of the film's equilibria with its two neighbouring solids. In rev-vdW-DF2's tests of this slab with Cl, CO and an adatom, a finer k-mesh than the energies' moved an energy of adsorption by up to 0.02 eV (1.3%), a wider cell (where the site was the same) by 0.02 eV (1.4%), and more held layers by 0.09 eV (6.0%), where the percentages are of those energies' mean size. The film is taken to be this form of the crystal, though it may grow in another, or be amorphous. The clean slab has no moment in rev-vdW-DF2, but r²SCAN+rVV10 has a magnetic state that is 5 meV an atom lower, which isn't used.", "method": "Plane-wave PAW DFT in our DFT code. rev-vdW-DF2 made the structures and vibrations, from starts that learned potentials proposed, and r²SCAN+rVV10, optB88-vdW and RPBE are single points on those structures. optB88-vdW is close kin to rev-vdW-DF2, so their agreement shows little, and RPBE has no dispersion, so it binds large fragments too weakly. A star marks what is adsorbed. Each fragment is alone in its cell on a clean face, where a film that grows is crowded and rough. Energies are electronic, with no zero-point energy unless they say so. The slab is Al48Ti36, with its lowest 48 atoms held, in a cell of 1.37 nm² by 25 Å, with a dipole correction. Its k-mesh is 2×2 shifted for structures and 3×3 for energies, which are extrapolated from a Gaussian smearing of 0.2 eV. Each energy had a search for lower electronic states. rev-vdW-DF2's also tested for a magnet, and the other methods have spin only where it found one. Wavenumbers are with the slab held still, so by the reduced mass the stretch of a bond to one of its atoms is too low, by up to about half where that atom is much the lighter. Reactants and products are each at their lowest found, and apart, from runs that aren't among those timed here. Atoms count as bonded within 1.22 times the sum of their covalent radii plus 0.1 Å, and hollows of different stacking aren't told apart.", "search": "The learned potential PET-MAD began 18 scans and 40 guesses with the bonds half made, and refined the lowest, which it also tried at 24 other places. Another learned potential climbed from 32 copies of the lowest tops. DFT tried 4 of the lowest paths, and a lower one may exist. Moves between sites and conformers are taken to be faster than the step. One calculator jumped between all these structures, which is the likely cause of any warning on its trajectory's energy.", "known_errors": ["Against 15 barriers of small molecules on Ru, Rh, Ir and NiAl, derived from measurements (three are those of functionals that match molecular beams, one of them RPBE), the mean absolute error was 0.41 eV (46% of the mean size) in rev-vdW-DF2, 0.50 (55%) in r²SCAN+rVV10, 0.35 (39%) in optB88-vdW and 0.16 (18%) in RPBE. On average rev-vdW-DF2 put the 7 from the gas 0.56 eV (77%) too low, the 5 splittings on the surface 0.29 eV (31%) too low and the 3 recombinations 0.28 eV (22%) too high. In rev-vdW-DF2, 29 differences between them of over 0.2 eV (0.87 on average) were 58% off, and 86% had the right sign. So rev-vdW-DF2 missed our pass mark (0.2 eV and 25%, with differences under 50% off and 85% right in sign). RPBE met it. Trends between faces are barely tested. No measured case had a halogen, a precursor or a large ligand, or was on Mo or a silicide.", "A random 162 steps were searched again on PET-MAD alone, about three times as hard and from another seed. In rev-vdW-DF2 its top was over 0.1 eV lower (about 14% of a typical barrier) in 24, and that much higher in 11. Only 10 of the lower ones were converged saddles that lead to the products, and those were at most 0.5 eV lower.", "As a test of the program alone, VASP made r²SCAN+rVV10 single points on the same structures for 1099 steps of smaller fragments without spin. Its barriers differed from our DFT code's by a mean 0.004 eV (0.6% of their mean size), and by at most 0.03."], "outcome": "The top is a saddle that was converged on DFT's forces, with a negative curvature along its mode. DFT relaxations from its two sides gave the structures before and after it. Those could stop at 0.05 eV/Å, so either may be a shelf and no true minimum.", "top_above_the_reactants_eV": {"rev-vdW-DF2": 1.2, "r²SCAN+rVV10": 1.31, "optB88-vdW": 1.19, "RPBE": 1.27, "range": "0.12 eV, 10% of their mean size (0.12 eV without RPBE)"}, "reaction_energy_eV": {"rev-vdW-DF2": 0.67, "r²SCAN+rVV10": 0.69, "optB88-vdW": 0.69, "RPBE": 0.59, "range": "0.10 eV, 15% of their mean size (0.02 eV without RPBE)", "signs": "agree"}, "rates": {"about": "By transition-state theory, at kT/h over the highest in free energy of the top and the two sides, with no tunnelling, diffusion or count of equivalent paths. Where two fragments meet, a constant is per site, and is to be multiplied by both coverages. The adsorbate's atoms vibrate harmonically on a rigid slab, with imaginary modes and those under 50 cm⁻¹ raised to that, which understates the entropy of what is loosely bound.", "°C": [200, 300, 400], "forward": {"rev-vdW-DF2_zero_point_change_to_the_top_eV": -0.06, "rev-vdW-DF2_prefactor_over_the_top_at_300_°C_per_s": "4.7e+11", "log10_rate_constant_per_s": {"rev-vdW-DF2": [-0.5, 1.6, 3.2], "r²SCAN+rVV10": [-1.7, 0.7, 2.3], "optB88-vdW": [-0.4, 1.8, 3.2], "RPBE": [-1.2, 1.1, 2.7], "range": [1.3, 1.1, 0.9], "range_without_RPBE": [1.3, 1.1, 0.9]}}, "backward": {"rev-vdW-DF2_zero_point_change_to_the_top_eV": -0.04, "rev-vdW-DF2_prefactor_over_the_top_at_300_°C_per_s": "4.5e+12", "log10_rate_constant_per_s": {"rev-vdW-DF2": [7.3, 8.3, 9.0], "r²SCAN+rVV10": [6.4, 7.5, 8.3], "optB88-vdW": [7.7, 8.6, 9.3], "RPBE": [5.8, 7.1, 7.9], "range": [1.9, 1.5, 1.4], "range_without_RPBE": [1.3, 1.1, 1.0]}}}, "in_rev-vdW-DF2": {"apart": {"NH3*": "N to 1 Al", "O*": "O to 2 Al and 2 Ti", "NH2*": "N to 2 Al", "OH*": "O to 2 Al"}, "along_the_path": {"before": {"eV_against_the_top_on_the_structures_mesh": -1.36, "parting_N1–H4_Å": 1.03, "forming_H4–O5_Å": 2.67, "bonded": "N to 1 Al; O to 2 Al and 2 Ti"}, "top": {"eV_against_the_top_on_the_structures_mesh": 0.0, "parting_N1–H4_Å": 2.2, "forming_H4–O5_Å": 0.98, "bonded": "N to 1 Al; O to 1 Al and 2 Ti"}, "after": {"eV_against_the_top_on_the_structures_mesh": -0.34, "parting_N1–H4_Å": 2.77, "forming_H4–O5_Å": 0.97, "bonded": "N to 2 Al; O to 1 Al and 2 Ti"}}, "at_the_top": {"bonds_to_the_slab_Å": {"N1–Al(s)": [1.89], "O5–Al(s)": [1.94], "O5–Ti(s)": [2.14, 2.16]}, "own_bonds_Å": {"N1–H2": 1.03, "N1–H3": 1.03, "H4–O5": 0.98}, "bader_charge_e": -1.7, "bader_charges_e": {"N1": -1.52, "H2": 0.36, "H3": 0.34, "H4": 0.59, "O5": -1.46}, "work_function_eV": {"clean": 4.29, "with_it": 3.81}, "d_band_centre_of_the_bonded_atoms_when_clean_eV": 1.13, "largest_move_of_a_slab_atom_Å": 0.85, "wavenumbers_cm-1": "211i 151 273 307 355 392 476 492 605 624 769 1515 3319 3408 3570", "structure_Å": "N1 0.00 0.00 1.85; H2 -0.75 -0.53 2.30; H3 0.59 0.34 2.62; H4 1.98 0.56 1.07; O5 2.45 0.86 0.27; Al(s) -0.66 1.05 0.42; Ti(s) 2.16 -0.46 -1.38; Ti(s) 2.07 2.33 -1.27; Al(s) 4.38 0.93 0.13"}}, "notes_on_the_results": {"doubts": ["The top moves an atom of the slab by 0.85 Å, so it doesn't simply lie on the face as that was cut.", "The minimum just before the top, with the reactants side by side, lies 0.15 eV below them apart, so the barrier from there is that much higher."]}, "run_times": ["a search for a fragment's poses with the learned potential PET-MAD (88 atoms): 89 s on 16 vCPUs (AMD EPYC).", "a search for a step's saddles with the learned potential PET-MAD (89 atoms): 645 s on 16 vCPUs (Intel Xeon).", "rev-vdW-DF2 search for a saddle and its ends in our DFT code, with the learned potential PET-MAD choosing the steps, 2 runs (89 atoms): 474 to 644 s each on 16 vCPUs (AMD EPYC).", "rev-vdW-DF2 relaxation of a slab in our DFT code (84 atoms): 24 s on 16 vCPUs (AMD EPYC).", "rev-vdW-DF2 single point on a slab in our DFT code, with a search for lower electronic states, 3 runs (84 to 89 atoms): 22 to 908 s each on 16 vCPUs (AMD EPYC, Intel Xeon).", "r²SCAN+rVV10 single point on a slab in our DFT code, with a search for lower electronic states, 2 runs (84 to 89 atoms): 85 to 124 s each on 16 vCPUs (AMD EPYC).", "optB88-vdW single point on a slab in our DFT code, with a search for lower electronic states, 2 runs (84 to 89 atoms): 35 to 49 s each on 16 vCPUs (AMD EPYC).", "RPBE single point on a slab in our DFT code, with a search for lower electronic states, 2 runs (84 to 89 atoms): 26 to 120 s each on 16 vCPUs (AMD EPYC, Intel Xeon).", "searches for saddles and their ends with a learned potential, and not DFT (89 atoms): 14 s on one shared H100.", "rev-vdW-DF2 force constants of an adsorbate by finite differences in our DFT code (89 atoms): 515 s on 16 vCPUs (AMD EPYC)."]}